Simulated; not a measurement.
{"formula": "Ca2TiPt3Ge4", "space_group": "P-4m2", "property": "Bader charges", "method": {"name": "r²SCAN, with Bader's analysis of the density", "program": "our DFT code", "known_error": "In our tests on over 100 crystals, our DFT code's and VASP's mean charges of an element differed by 0.01 e in the median, and by about 0.3 e at most, in perchlorates, where our DFT code's match a calculation with all the electrons."}, "notes": ["Sites are numbered by element in the order of the structure's list, and are given only where an element's atoms differ by 0.05 e or more.", "A Bader charge is not an oxidation state: in a salt it's usually smaller, and in an alloy it also counts how the atoms share the space.", "Our own script averages the atoms' charges, and gives any maximum of the density on a bond between two like atoms of a non-metal or metalloid to those atoms.", "Electrons between the atoms, as in an electride, count as an atom's unless the density has a maximum there.", "The values leave out spin–orbit coupling."], "values": {"mean_charges_e": {"Ca": 1.44, "Ti": 1.37, "Pt": -1.31, "Ge": -0.08}, "charges_of_unlike_sites_e": {"Pt1": -1.35, "Pt2": -1.29, "Ge1": 0.45, "Ge2": 0.44, "Ge3": -0.61}, "mean_basin_volumes_Å3": {"Ca": 13.6, "Ti": 11.5, "Pt": 25.5, "Ge": 18.5}}, "structure": {"cell": {"a": 4.163, "c": 10.929}, "sites": [["Ca", "2g", 0, 0.5, 0.251], ["Ti", "1a", 0, 0, 0], ["Pt", "1b", 0.5, 0.5, 0], ["Pt", "2g", 0, 0.5, 0.6278], ["Ge", "1c", 0.5, 0.5, 0.5], ["Ge", "1d", 0, 0, 0.5], ["Ge", "2g", 0, 0.5, 0.8583]], "relaxed_in": "r²SCAN", "starting_structure": "a calculated one from the Alexandria database"}, "ground_state": {"method": "r²SCAN", "program": "our DFT code", "energy_above_hull_meV_per_atom": 81, "magnetic_order": "none"}, "run_times": {"this_property": ["Our DFT code, r²SCAN single point with Bader charges (10 atoms, 432 k-points): 47 s on 4 vCPUs (AMD EPYC)."]}}